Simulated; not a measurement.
{"formula": "BaCu2SnS4", "space_group": "C2", "property": "spin–orbit splittings at the band edges", "method": {"name": "r²SCAN with spin–orbit coupling", "program": "dft", "known_error": "In our tests on 11 semiconductors with no atom heavier than tellurium, r²SCAN's split-off energies were typically 5% under the measured ones (in Carrier and Wei, arXiv:cond-mat/0403409), while its gaps are usually too narrow, and its spin splittings have had only one test against measurement (Sakano et al., arXiv:1205.3005)."}, "notes": ["The bands, and so the gap, were made self-consistent with spin–orbit coupling, with no atom moved.", "Coordinates of k are in the reciprocal axes of the conventional cell.", "The remaining notes are on the crystal's structure and ground state.", "r²SCAN puts Cu's and Ag's filled d levels too high, so such a compound's gap is typically 0.6 to 1.1 eV too narrow, and can close."], "caution": "Some of these results are doubtful; see the notes after them.", "values": {"r²SCAN_gap_without_the_coupling_eV": 1.21, "r²SCAN_gap_with_the_coupling_eV": 1.21, "valence_top_at": "zone-boundary point k = (1, 0, 0)", "conduction_bottom_at": "Γ", "valence_spin_splitting_meV": 0, "valence_spin_splitting_coefficient_α_eV_Å": 0.07, "conduction_spin_splitting_meV": 0, "conduction_spin_splitting_coefficient_α_eV_Å": "under 0.05"}, "measured": ["Measured on Cu2BaSnS4 (trigonal, P31): band gap 1.96 eV.", "Measured on Cu2BaSnS4 (trigonal, P31): band gap 1.88 eV."], "structure": {"cell": {"a": 10.816, "b": 6.32, "c": 7.514, "beta": 131.18}, "sites": [["Ba", "2a", 0, 0, 0], ["Cu", "4c", 0.2003, 0.9423, 0.6227], ["Sn", "2b", 0, 0.505, 0.5], ["S", "4c", 0.1715, 0.7397, 0.8357], ["S", "4c", 0.1765, 0.2696, 0.4968]], "relaxed_in": "r²SCAN", "starting_structure": "a calculated one from the Alexandria database"}, "ground_state": {"method": "r²SCAN", "program": "dft", "energy_above_hull_meV_per_atom": 29, "magnetic_order": "none"}, "notes_on_the_results": {"notes": ["r²SCAN's gap with the coupling, 1.21 eV, is well under HSE06's with spin–orbit coupling, 2.12, which can make the spin splittings many times too large.", "Without the coupling, neither edge is a threefold level that lies clear of the other bands, so no split-off energy is given.", "Spins at the valence edge: the band's two branches lie within 1 meV of each other. Near the zone-boundary point k = (1, 0, 0) they part by 2αk, with a linear coefficient α of 0.07 eV Å along [0 1 0], 0.06 roughly along [1 0 −3], and next to nothing at right angles to both. The spins point towards the point or away from it, in a radial pattern, one way where k lies roughly along [1 0 3] and the other way where it lies across that. Their component along any one axis makes up at most 59% of their squared length, with each direction of k weighted by its splitting squared. Rashba's pattern makes up 9% of the spins' squared length, with the same weights.", "Spins at the conduction edge: the band's two branches lie within 1 meV of each other. Near Γ they have no splitting that is linear in k, or one with a coefficient under 0.05 eV Å. The fit gives about 0.040, which is too small to be resolved here.", "The remaining notes are on the crystal's structure and ground state.", "The crystal lies 29 meV per atom above another structure of this formula, one from the Materials Project in space group P3_121."]}, "run_times": {"this_property": ["r²SCAN+SOC single point with band energies (8 atoms, 45 k-points, with a search for the band edges over many further k-points): 28 s on 16 vCPUs (AMD EPYC)."]}}